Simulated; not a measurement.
{"material": "amorphous SiO₂/largely crystalline HfO₂ with an oxide layer of 50% Cs and 50% Gd", "family": "dipole layers between amorphous silica and largely crystalline hafnia", "design": {"dopant": "Gd", "codopant": "Cs", "share": 50}, "added_cations_1e14_per_cm2": {"Cs": 3.63, "Gd": 3.63}, "method": "Learned potentials made this structure. NEP89 quenched the two films, and PET-MAD relaxed them, and then, with every mass set to 25 u, melted the middle of the stack at 5000 K, held it at 3200 K for 4.5 ps, cooled it to 1400 K in 9 ps and then to 100 K, and relaxed it. r²SCAN in VASP at 420 eV (PAW, Γ point, dipole correction) then relaxed it for up to 12 steps, towards 0.12 eV/Å. Atoms tagged 0 stayed where the potentials put them, and those tagged 2 moved as one body. A threshold shift is the vacuum step of a blank, which is the same stack with a layer of HfO₂, less this stack's. The learned potential is poor for open 4f shells, so it melted Y in place of Gd, and only the DFT relaxation tells the two apart. There Gd is trivalent, with its 4f electrons held in the core, so their levels are left out of the gap. Our DFT code has no PAW file of Eu, Gd or Yb with 4f in the core, so VASP calculated these cells. The undoped ones are our DFT code's.", "check_against_measurements": "This method missed its check: for six elements, differences between mean shifts were 0.32 V off, where 0.25 was allowed and predicting no change gives 0.44. That supports a large change's direction, and not its size. The other quantities are unchecked. No measured shift was compared for Cs. Measured with Gd alone, in other stacks: about −0.35 V from a cap of unknown dose, though +0.11 V without the gate's silicon overlayer (Caraveo-Frescas et al., Applied Physics Letters, 2012).", "limits": "There is no silicon channel, gate metal or fixed charge, and the layer was put at the interface by hand. The potentials have no explicit long-range electrostatics. PET-MAD's energies favour large dipoles more than r²SCAN's do, so it probably exaggerates differences between layers. The slab's free faces can set its gap. The melt's height is fixed by an assumed volume for each oxide, which the added thickness mostly repeats.", "note": "This is one small glass. Its step scatters from glass to glass by 0.6 to 1.2 V, depending on the layer, so only the mean of many is a prediction. A state's shares are of its weight inside VASP's PAW spheres, and another division would give other shares.", "zero_of_the_shifts": "The blank only adds HfO₂ to HfO₂, which should shift nothing, yet its vacuum step lies 0.26 ± 0.05 V from that of the stack with no layer, for an unknown cause. So the zero of these shifts is unsure by about that much, and those from the blank were mostly more negative than the measured ones.", "threshold_shift_of_all_cells_V": {"mean": -1.103, "standard_error": 0.09, "cells": 126, "mean_from_the_stack_with_no_layer": -0.842}, "r2SCAN": {"vacuum_step_hafnia_less_silica_eV": 0.948, "slab_gap_eV": 3.337, "highest_filled_state_shares": {"O": 0.95, "Si": 0.0, "Hf": 0.05, "Cs": 0.0, "Gd": 0.0}, "lowest_empty_state_shares": {"O": 0.53, "Si": 0.39, "Hf": 0.02, "Cs": 0.02, "Gd": 0.04}, "threshold_shift_V": -2.532, "largest_force_left_eV_per_angstrom": 1.076, "dopants": {"Cs": {"effective_coordination_number": 6.3, "oxygen_bond_angstrom": 3.067, "share_of_its_oxygens_on_Si": 0.58, "share_of_its_oxygens_on_Hf": 0.38}, "Gd": {"effective_coordination_number": 4.52, "oxygen_bond_angstrom": 2.235, "share_of_its_oxygens_on_Si": 0.4, "share_of_its_oxygens_on_Hf": 0.53}}, "Si_O_Si_bridges": 45, "oxygens_on_one_Si": 6, "O_O_bonds": 0}, "structure_from_the_learned_potentials": {"cell_angstrom": [10.5, 10.5, 30.0], "elements": "O O Si O O O O Si O O O Si O O O Si O Si Si O O O O O O O Si O Si Si O O O Si O O Si O Si O Si O O O O Si O O Si O Si O O O O Si O O Si O O Si Si O O Si Si O Si Si O O O Hf O Hf O Hf Hf Hf Hf Hf O O O O O Hf O O O O O O O Hf O Hf O Hf O Hf O O Hf O Hf O Hf O O O Hf O O O O Hf O O O O O Hf O Hf Hf O O O Hf O Hf O O O O Hf O Hf O O O O Cs Gd Gd O O Cs Cs O Gd O Cs O O O Gd O", "tags": "0111011001111001111101001101100101010000011001100000110001111011000011011112221212222212111212112221222111221211112221221212112112111111222221211111111111111111", "positions_angstrom": [[8.967, 6.445, 8.352], [10.135, 10.326, 13.328], [1.548, 1.908, 10.953], [5.051, 6.569, 10.067], [9.405, 0.626, 8.238], [8.192, 6.1, 12.586], [9.27, 4.875, 10.536], [9.169, 3.607, 6.484], [5.308, 5.463, 5.525], [5.77, 2.266, 13.871], [8.175, 8.783, 12.735], [7.538, 7.458, 12.028], [3.439, 7.848, 11.706], [7.286, 8.563, 8.116], [1.901, 3.538, 7.765], [1.174, 0.433, 13.403], [8.867, 0.098, 10.889], [1.997, 4.32, 9.15], [9.866, 10.433, 9.616], [2.765, 9.542, 9.88], [4.008, 9.13, 7.605], [3.566, 4.723, 9.336], [6.119, 5.39, 7.957], [0.86, 5.498, 9.026], [4.586, 10.228, 11.612], [7.726, 0.915, 13.022], [3.455, 10.267, 8.601], [7.642, 3.505, 12.241], [3.193, 9.402, 11.433], [6.698, 5.622, 6.406], [3.082, 10.198, 5.443], [0.704, 0.754, 10.133], [2.336, 0.606, 7.777], [8.747, 10.301, 12.469], [7.866, 4.524, 6.058], [1.102, 1.816, 12.516], [9.377, 0.523, 6.612], [7.292, 7.122, 6.05], [1.704, 3.716, 6.163], [3.676, 7.601, 5.31], [1.979, 0.696, 6.182], [2.07, 9.866, 12.499], [5.952, 7.476, 12.345], [3.804, 6.419, 7.489], [4.608, 0.813, 9.123], [3.781, 5.63, 14.234], [5.915, 1.926, 11.227], [8.884, 2.026, 6.159], [8.414, 7.812, 9.027], [9.402, 3.874, 8.069], [4.685, 5.792, 8.68], [0.396, 0.261, 6.034], [1.38, 3.387, 10.334], [3.161, 7.03, 14.681], [2.661, 4.949, 5.6], [9.754, 5.168, 8.974], [0.123, 4.007, 5.801], [9.976, 4.313, 13.18], [6.755, 2.201, 12.622], [4.151, 5.588, 12.583], [7.754, 7.54, 10.45], [7.172, 8.71, 6.482], [8.828, 4.622, 12.123], [3.164, 1.749, 10.986], [8.358, 9.813, 6.113], [4.127, 9.036, 5.988], [3.829, 6.07, 5.907], [2.122, 2.226, 5.606], [4.659, 6.784, 11.635], [4.633, 1.126, 10.729], [5.762, 9.239, 5.816], [9.74, 8.812, 9.293], [0.266, 1.78, 20.674], [7.295, 3.153, 19.519], [3.782, 1.725, 20.623], [3.821, 9.44, 23.156], [0.319, 5.559, 24.636], [2.068, 1.604, 24.259], [5.508, 5.805, 20.491], [7.316, 4.196, 23.166], [3.841, 3.064, 19.079], [2.069, 6.856, 24.264], [9.059, 5.607, 22.684], [7.321, 8.004, 24.69], [9.057, 0.356, 22.672], [0.319, 8.002, 24.686], [2.06, 7.182, 18.748], [0.318, 4.193, 23.161], [7.307, 9.692, 21.063], [2.09, 9.756, 19.212], [5.673, 9.718, 19.047], [5.572, 8.326, 22.875], [7.317, 6.929, 20.858], [2.068, 5.606, 22.68], [8.974, 9.756, 19.067], [0.246, 8.534, 19.224], [7.316, 2.751, 24.688], [7.318, 9.442, 23.156], [9.065, 3.08, 22.872], [9.131, 5.85, 20.52], [9.068, 8.326, 22.872], [0.318, 9.441, 23.157], [7.313, 0.309, 24.63], [8.962, 4.496, 19.014], [7.31, 8.402, 19.507], [0.196, 3.033, 16.976], [9.064, 1.606, 24.258], [5.567, 3.08, 22.874], [1.997, 0.667, 20.606], [5.57, 5.608, 22.682], [3.906, 9.688, 20.987], [3.526, 9.028, 17.173], [0.252, 3.182, 19.003], [5.71, 1.958, 19.01], [3.82, 0.306, 24.629], [2.07, 3.077, 22.869], [0.319, 2.75, 24.681], [9.063, 0.638, 20.56], [5.566, 0.357, 22.67], [3.819, 8.001, 24.686], [7.32, 1.721, 20.953], [2.069, 8.327, 22.872], [7.282, 4.444, 21.052], [5.57, 6.855, 24.268], [5.665, 7.237, 18.919], [3.912, 8.501, 19.2], [5.566, 1.602, 24.259], [8.997, 7.281, 18.932], [5.585, 4.433, 18.964], [0.31, 0.309, 24.629], [5.563, 0.581, 20.545], [0.261, 9.726, 20.988], [2.074, 5.773, 20.432], [8.911, 1.988, 18.954], [2.112, 4.371, 18.947], [0.312, 4.477, 20.918], [7.315, 5.56, 24.646], [9.067, 6.857, 24.268], [3.815, 2.749, 24.688], [3.819, 4.193, 23.163], [2.066, 0.354, 22.676], [3.831, 4.437, 20.951], [3.818, 5.559, 24.638], [0.361, 6.992, 20.634], [7.809, 5.824, 16.568], [1.897, 7.416, 16.567], [0.613, 4.115, 15.142], [3.79, 6.959, 20.615], [0.608, 9.083, 17.197], [8.861, 0.569, 16.427], [0.73, 7.018, 12.695], [5.068, 5.138, 15.09], [4.398, 3.109, 15.281], [2.743, 4.333, 14.447], [5.145, 9.37, 14.715], [0.441, 6.05, 15.749], [1.937, 1.812, 18.844], [3.783, 2.28, 17.104], [2.219, 0.318, 17.176], [1.75, 0.63, 14.868]]}, "structure_after_r2SCAN": {"cell_angstrom": [10.5, 10.5, 30.0], "elements": "O O Si O O O O Si O O O Si O O O Si O Si Si O O O O O O O Si O Si Si O O O Si O O Si O Si O Si O O O O Si O O Si O Si O O O O Si O O Si O O Si Si O O Si Si O Si Si O O O Hf O Hf O Hf Hf Hf Hf Hf O O O O O Hf O O O O O O O Hf O Hf O Hf O Hf O O Hf O Hf O Hf O O O Hf O O O O Hf O O O O O Hf O Hf Hf O O O Hf O Hf O O O O Hf O Hf O O O O Cs Gd Gd O O Cs Cs O Gd O Cs O O O Gd O", "tags": "0111011001111001111101001101100101010000011001100000110001111011000011011112221212222212111212112221222111221211112221221212112112111111222221211111111111111111", "positions_angstrom": [[8.967, 6.445, 8.352], [9.995, 10.271, 13.066], [1.479, 1.899, 10.871], [5.028, 6.63, 10.004], [9.405, 0.626, 8.238], [8.19, 6.086, 12.563], [9.246, 4.889, 10.499], [9.169, 3.607, 6.484], [5.308, 5.463, 5.525], [5.946, 2.572, 14.097], [8.025, 8.782, 12.686], [7.475, 7.416, 12.001], [3.39, 7.836, 11.641], [7.286, 8.563, 8.116], [1.901, 3.538, 7.765], [0.977, 0.434, 13.207], [8.688, 0.102, 10.768], [2.002, 4.33, 9.143], [9.808, 10.418, 9.61], [2.747, 9.537, 9.855], [4.008, 9.13, 7.605], [3.575, 4.714, 9.326], [6.119, 5.39, 7.957], [0.86, 5.498, 9.026], [4.551, 10.218, 11.596], [7.569, 0.913, 12.942], [3.455, 10.267, 8.601], [7.637, 3.507, 12.15], [3.156, 9.397, 11.423], [6.698, 5.622, 6.406], [3.082, 10.198, 5.443], [0.646, 0.708, 10.104], [2.336, 0.606, 7.777], [8.549, 10.292, 12.348], [7.866, 4.524, 6.058], [0.955, 1.853, 12.392], [9.377, 0.523, 6.612], [7.292, 7.122, 6.05], [1.704, 3.716, 6.163], [3.676, 7.601, 5.31], [1.979, 0.696, 6.182], [1.982, 9.882, 12.422], [5.899, 7.421, 12.302], [3.804, 6.419, 7.489], [4.608, 0.813, 9.123], [3.88, 5.656, 14.092], [5.728, 2.038, 11.363], [8.884, 2.026, 6.159], [8.414, 7.812, 9.027], [9.402, 3.874, 8.069], [4.685, 5.792, 8.68], [0.396, 0.261, 6.034], [1.348, 3.381, 10.273], [3.085, 7.018, 14.375], [2.661, 4.949, 5.6], [9.754, 5.168, 8.974], [0.123, 4.007, 5.801], [10.028, 4.24, 13.036], [6.683, 2.305, 12.691], [4.129, 5.504, 12.413], [7.737, 7.504, 10.427], [7.172, 8.71, 6.482], [8.826, 4.603, 12.081], [3.073, 1.695, 10.926], [8.358, 9.813, 6.113], [4.127, 9.036, 5.988], [3.829, 6.07, 5.907], [2.122, 2.226, 5.606], [4.606, 6.775, 11.573], [4.575, 1.132, 10.749], [5.762, 9.239, 5.816], [9.739, 8.796, 9.29], [-0.242, 1.75, 20.161], [6.829, 3.132, 18.964], [3.35, 1.681, 20.134], [3.344, 9.426, 22.575], [-0.158, 5.544, 24.055], [1.591, 1.589, 23.678], [5.058, 5.788, 19.889], [6.84, 4.182, 22.585], [3.29, 3.092, 18.683], [1.592, 6.841, 23.683], [8.582, 5.592, 22.103], [6.844, 7.989, 24.109], [8.58, 0.341, 22.092], [-0.158, 7.987, 24.105], [1.672, 7.196, 18.261], [-0.158, 4.178, 22.58], [6.843, 9.688, 20.491], [1.599, 9.76, 18.693], [5.218, 9.716, 18.504], [5.095, 8.311, 22.294], [6.833, 6.918, 20.28], [1.591, 5.591, 22.099], [8.496, 9.739, 18.508], [-0.231, 8.535, 18.666], [6.839, 2.736, 24.107], [6.841, 9.428, 22.575], [8.588, 3.065, 22.291], [8.65, 5.852, 19.962], [8.591, 8.311, 22.291], [-0.159, 9.426, 22.576], [6.836, 0.294, 24.049], [8.503, 4.482, 18.485], [6.84, 8.389, 18.956], [-0.136, 2.917, 16.602], [8.588, 1.591, 23.677], [5.09, 3.065, 22.293], [1.512, 0.638, 20.102], [5.093, 5.593, 22.101], [3.434, 9.676, 20.432], [3.14, 9.066, 16.736], [-0.226, 3.171, 18.597], [5.234, 1.97, 18.414], [3.343, 0.292, 24.048], [1.593, 3.062, 22.288], [-0.158, 2.735, 24.1], [8.569, 0.609, 20.011], [5.089, 0.342, 22.089], [3.342, 7.986, 24.105], [6.829, 1.717, 20.38], [1.592, 8.312, 22.291], [6.755, 4.444, 20.451], [5.093, 6.84, 23.688], [5.172, 7.243, 18.366], [3.442, 8.484, 18.734], [5.09, 1.587, 23.678], [8.52, 7.267, 18.378], [5.101, 4.424, 18.247], [-0.166, 0.294, 24.048], [5.103, 0.582, 19.986], [-0.23, 9.718, 20.424], [1.601, 5.808, 19.908], [8.436, 1.983, 18.428], [1.613, 4.405, 18.46], [-0.172, 4.478, 20.379], [6.839, 5.545, 24.065], [8.591, 6.842, 23.687], [3.339, 2.734, 24.107], [3.342, 4.178, 22.582], [1.589, 0.339, 22.095], [3.404, 4.418, 20.364], [3.342, 5.544, 24.057], [-0.114, 6.977, 20.044], [8.18, 5.808, 15.838], [1.558, 7.461, 16.076], [0.877, 3.772, 14.877], [3.353, 6.929, 20.111], [0.134, 9.004, 16.697], [8.65, 0.608, 15.914], [0.701, 6.958, 12.506], [5.269, 5.55, 14.926], [4.857, 3.499, 15.751], [3.103, 4.276, 14.519], [5.447, 8.71, 15.212], [0.428, 5.771, 15.323], [1.513, 1.886, 18.487], [3.211, 2.446, 16.678], [1.978, 0.48, 16.763], [1.333, 0.753, 14.688]]}, "run_times": ["melt and quench of 2 cells with the learned potential PET-MAD, 64 runs (160 atoms): 2,176 to 5,678 s each on 4 vCPUs (AMD EPYC, Intel Xeon).", "r²SCAN relaxation in VASP, 126 runs (160 atoms): 1,190 to 7,216 s each on 16 vCPUs (AMD EPYC, Intel Xeon).", "HSE06 single point in VASP, 4 runs (160 atoms): 1,273 to 1,780 s each on 16 vCPUs (AMD EPYC, Intel Xeon)."]}